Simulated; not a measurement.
{"formula": "KAuTe", "space_group": "P6_3/mmc", "property": "optical response and colour of a metal", "method": {"name": "r²SCAN+rVV10", "program": "dft", "known_error": "In our tests on 21 metals, its reflectance near 633 nm missed the measured one by 4 percentage points in the median, but by 19 to 28 in copper, TiN and AuAl₂, and in an earlier test by 38 in VN."}, "notes": ["The spectrum is that of independent particles, without local fields or spin–orbit coupling. The free electrons' damping isn't calculated, but taken as 0.1 eV. The transitions between bands are smeared by 0.1 eV, and their lifetimes, which would smooth peaks and dips, are left out.", "A reflectance is a flat surface's at normal incidence, and the colour is that of its mirror reflection in daylight. They and ε are means over polarisations. The film is free-standing and has that mean ε, and the sunlight is AM1.5G. The sphere is far smaller than the wavelength, and a value for a range is a mean over photon energy. The dip is the lowest clear local minimum from 390 to 750 nm, and its place is only rough.", "r²SCAN+rVV10 puts the filled d bands of Au too high, so any transitions from them begin too low, in a true metal by some tenths of an eV."], "caution": "Some of these results are doubtful; see the notes after them.", "values": {"unscreened_plasma_energy_of_free_electrons_eV": null, "polarisation_of_plasmon_and_onset": "none, as they are those of the mean ε", "lowest_plasmon_eV": null, "interband_onset_eV": null, "reflectance_percent": {"450 nm": 26, "550 nm": 24, "633 nm": 23, "650 nm": 23}, "permittivity_at_633_nm": {"ε1": 6.3, "ε2": 3.6}, "dip_in_reflectance": {"wavelength_nm": 660, "reflectance_percent": 23}, "interband_ε2": {"0.5 eV": 15, "0.75 eV": 8.5, "1 eV": 6.0, "1.25 eV": 4.8, "1.5 eV": 4.2, "2 eV": 3.6, "3 eV": 4.2, "5 eV": 4.9}, "colour_CIELAB": {"L*": 56, "a*": 1, "b*": -3, "C*": 3}, "sunlight_absorbed_by_an_opaque_piece_percent": 74, "daylight_through_a_10_nm_film_percent": 65, "width_of_hyperbolic_range_eV": 0.0, "absorption_of_a_small_sphere_in_water_um2_per_um3": {"400 to 700 nm": 6.1, "700 to 1350 nm": 4.8}, "mean_interband_ε2_from_800_to_2500_nm": 7.0}, "structure": {"cell": {"a": 4.696, "c": 9.538}, "sites": [["K", "2a", 0, 0, 0], ["Au", "2c", "1/3", "2/3", 0.25], ["Te", "2d", "1/3", "2/3", 0.75]], "relaxed_in": "r²SCAN+rVV10", "starting_structure": "a measured one from the Crystallography Open Database"}, "ground_state": {"method": "r²SCAN+rVV10", "program": "dft", "energy_above_hull_meV_per_atom": 0, "magnetic_order": "none"}, "notes_on_the_results": {"notes": ["In this method it is a semimetal, whose few free carriers depend on how the Fermi level is smeared. Their plasma energy comes out about 0.8 eV (0.9 across c and 0.1 along c), which is too rough to count as a value, and the plasmon gets none either.", "Up to 8 eV, the mean ε₂ of the transitions between bands has local peaks of 13 at 3.6 eV and 6.1 at 5.8 eV. It is already over 1 at 0.3 eV, the lowest energy that is looked at, so no onset is given.", "At 633 nm, by axis, ε is 6.8 + 5.4i across c and 5.3 + 0.01i along c. Depending on the polarisation, it reflects 27% across c and 16% along c, a contrast of 11 points.", "The absorption of a small sphere of it in water has no strong, clear peak between 0.5 and 5 eV, but rises to 71 μm² per μm³ by 5 eV. The sphere's plasmon needs ε₁ near −3.5 and a small ε₂.", "From 4.15 eV to 5.91 eV, ε₁ is negative for one polarisation and positive for another, and that is the widest of several such stretches. But to count as hyperbolic it has to be larger in size than ε₂ in both, and no such range is 0.05 eV wide. Within that stretch it comes nearest at 5.08 eV, where ε is −2.5 + 5.1i across c and 4.4 + 3.0i along c.", "The remaining notes are on the crystal's structure and ground state.", "The ground state's bands, in r²SCAN+rVV10, touch or overlap only slightly, and that functional can close a real gap."]}, "run_times": {"this_property": ["r²SCAN+rVV10 single point with independent-particle optics (6 atoms, 405 k-points, 50 empty bands): 19 min on 4 vCPUs (AMD EPYC)."]}}